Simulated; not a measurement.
{"formula": "Y2Ir4InSi3", "space_group": "P-4m2", "property": "relaxed structure and formation energy", "method": {"name": "r²SCAN", "program": "our DFT code", "known_error": "On alloys and other crystals with few anions or none in our tests, it missed measured formation enthalpies by 0.05 eV per atom and volumes by 1.5% on average. Its competing phases and elements may have used any of our builds. Put on one zero, their energies agreed within 0.13 meV per atom in nine of ten, but about one magnetic run in fifty ended in another state."}, "notes": ["The values with spin–orbit coupling rest on a further run, with no atom moved. All the others leave it out. In our tests on six compounds, our DFT code and VASP differed by 0.01 eV per atom on average in the coupling's effect on the formation energy.", "The hull is built from a list of measured and predicted phases of these elements, in the same method. Most of those were relaxed by a learned potential and then loosely by DFT, which in a few left the potential's cell as it was.", "In our tests the cohesive energies of 22 transition metals missed by 0.4 eV per atom on average, and a compound carries its elements' errors in proportion.", "The states at the Fermi level are averaged over about 0.1 eV.", "A label such as Ir1 counts that element's sites, in the structure's order.", "The formation energy is relative to hcp Y (ferromagnetic in r²SCAN, unlike the real metal; the moments lower that metal by about 40 meV per Y atom), fcc Ir, tetragonal In and diamond Si.", "Our list of phases has no other structure of this formula, so none was compared."], "structure": {"cell": {"a": 4.123, "c": 10.321}, "sites": [["Y", "2g", 0, 0.5, 0.2421], ["Ir", "1a", 0, 0, 0], ["Ir", "1b", 0.5, 0.5, 0], ["Ir", "2g", 0, 0.5, 0.6521], ["In", "1c", 0.5, 0.5, 0.5], ["Si", "1d", 0, 0, 0.5], ["Si", "2g", 0, 0.5, 0.8767]], "relaxed_in": "r²SCAN", "before_relaxation": {"source": "a guess, made by putting other elements into a known structure and scaling its cell", "space_group": "P-4m2", "cell": {"a": 4.184, "c": 10.162}, "sites": [["Y", "2g", 0, 0.5, 0.2526], ["Ir", "1a", 0, 0, 0], ["Ir", "1b", 0.5, 0.5, 0], ["Ir", "2g", 0, 0.5, 0.6343], ["In", "1c", 0.5, 0.5, 0.5], ["Si", "1d", 0, 0, 0.5], ["Si", "2g", 0, 0.5, 0.8744]]}}, "values": {"formation_energy_eV_per_atom": -0.96, "energy_above_hull_meV_per_atom": 91, "cohesive_energy_eV_per_atom": 6.27, "band_gap_eV": 0.0, "states_at_fermi_level_per_eV_per_atom": 0.57, "unenhanced_sommerfeld_coefficient_mJ_per_K2_per_mol_of_atoms": 1.34, "density_g_per_cm3": 10.85, "volume_Å3_per_atom": 17.54, "magnetic_order": "none", "formation_energy_with_spin_orbit_eV_per_atom": -0.947, "band_gap_with_spin_orbit_eV": 0.0, "states_at_fermi_level_with_spin_orbit_per_eV_per_atom": 0.5, "dimensions_of_bonding": 3, "is_polar": false, "nearest_neighbours_Å": {"Ir–Si": 2.32, "Ir–In": 2.59, "Y–Ir": 3.11}, "neighbours": {"Y": "8 Ir (4 at 3.11 and 4 at 3.24 Å), 6 Si (4 at 3.16 and 2 at 3.37 Å) and 2 In at 3.37 Å [1 more Si at 3.77 Å]", "Ir1 and Ir2": "4 Si at 2.42 Å, 4 Ir at 2.92 Å and 4 Y at 3.24 Å", "Ir3": "3 Si (1 at 2.32 and 2 at 2.59 Å), 2 In at 2.59 Å and 4 Y at 3.11 Å", "In": "4 Ir at 2.59 Å, 4 Si at 2.92 Å and 4 Y at 3.37 Å [distorted cuboctahedron]", "Si1": "4 Ir at 2.59 Å, 4 In at 2.92 Å and 4 Y at 3.37 Å [distorted cuboctahedron]", "Si2": "5 Ir (1 at 2.32 and 4 at 2.42 Å) and 4 Y at 3.16 Å [1 more Y at 3.77 Å]"}, "shortest_distances_of_other_pairs_Å": {"Si–Si": 3.87}, "lowest_mixture_of_other_formulas": [{"formula": "YIr2Si2", "space_group": "I4/mmm", "share_of_atoms": 0.522, "formation_energy_eV_per_atom": -1.175, "structure_is_from": "the Materials Project"}, {"formula": "YIr2Si", "space_group": "I4_1/amd", "share_of_atoms": 0.258, "formation_energy_eV_per_atom": -1.115, "structure_is_by_analogy": true}, {"formula": "YIrIn5", "space_group": "P4/mmm", "share_of_atoms": 0.14, "formation_energy_eV_per_atom": -0.482, "structure_is_by_analogy": true}, {"formula": "Y5Ir19Si12", "space_group": "P-62m", "share_of_atoms": 0.08, "formation_energy_eV_per_atom": -1.039, "structure_is_by_analogy": true}], "energy_above_that_mixture_meV_per_atom": 91}, "notes_on_the_results": {"notes": ["DFT reaches this structure both by itself and after a learned potential has taken the relaxation's first steps. No distortion of lower symmetry was looked for, except any that an order of spins or orbitals brings, so the crystal may be unstable against one.", "No lower state came from starting with parallel or opposed spins."]}, "run_times": {"relaxation_and_ground_state": ["The learned potential PET-MAD, first guess at the structure, which DFT may not use (10 atoms): 17 s on 4 vCPUs (AMD EPYC).", "Our DFT code, r²SCAN single point, 11 runs: from 12 s (10 atoms, 64 k-points, spin-polarised) to 48 s (20 atoms, 98 k-points, spin-polarised, light settings) on 4 vCPUs, summing to 4.2 min.", "Our DFT code, r²SCAN single point, 2 runs (20 atoms, 108 k-points, spin-polarised, light settings): 20 to 24 s each on 16 vCPUs (AMD EPYC).", "Our DFT code, r²SCAN relaxation, 2 runs (10 atoms): 10 s (256 k-points, 5 steps) and 11 s (486 k-points, 3 steps) on 16 vCPUs (AMD EPYC).", "Our DFT code, r²SCAN relaxation (10 atoms, 100 k-points, 5 steps): 19 s on 4 vCPUs (AMD EPYC).", "Our DFT code, r²SCAN single point with band energies (10 atoms, 256 k-points, bands at 126 k-points): 13 s on 16 vCPUs (AMD EPYC).", "Our DFT code, r²SCAN single point with density of states (10 atoms, 147 k-points, 1,176-point k-mesh for the density of states): 23 s on 4 vCPUs (AMD EPYC).", "Our DFT code, r²SCAN+SOC single point with density of states (10 atoms, 147 k-points, 1,176-point k-mesh for the density of states): 27 s on 16 vCPUs (AMD EPYC).", "Together these used 49 vCPU-minutes."]}}